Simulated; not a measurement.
{"formula": "Ca2CrSbO6", "space_group": "P2_1/c", "property": "lattice thermal conductivity", "of": {"temperature_K": 600}, "method": {"name": "the phonons' Boltzmann equation with three-phonon, four-phonon and isotope scattering but none by spins, and wave-like tunnelling between branches, on forces from r²SCAN+U", "program": "The DFT code, phono3py 4.13 and FourPhonon 1.3, with our own scripts for the force constants", "known_error": "In our test of r²SCAN near 300 K on 44 crystals that are bonded in three dimensions, it lay typically 13% above single crystals' measured values and 50% above polycrystals', and one in ten was off by a factor of 2. None of those was a metal or a magnet, or held hydrogen."}, "notes": ["The crystal is taken as perfectly ordered, and any mixing of its elements on one kind of site, as in a solid solution, would usually lower the conductivity, and greatly if their masses differ widely.", "The conductivity is a mean over directions, for the perfect lattice as it is at 0 K, whether or not that survives to this temperature.", "The force constants were fitted to the forces in 70 randomly displaced supercells, with Born charges found by perturbation theory with PBEsol+U, on the crystal as relaxed in that, with a U of 2.8 eV on Cr.", "The forces are those of the ferromagnetic state that was calculated, at 0 K. Heat that the spins carry is left out, and so is their scattering of phonons. That scattering would lower the lattice's part, above all where the spins are disordered. In our test at 300 K, MnF₂, MnO and MnTe, and NiO and Fe₂O₃ with a U, came out at 0.7 to 1.4 times their measured conductivities, but Cr₂O₃ at 3.4 times.", "The strongest bonds set the cubic forces' share, which says little of a loosely held atom.", "The carriers' medians are weighted by the heat that each mode carries, and that of the free path needn't be the product of the other two. These medians follow whichever modes still carry the heat, so more scattering can raise them.", "Branches are counted from the lowest at each wavevector.", "The phonons' mesh has 315 wavevectors, and a listed mode's share of the heat is that of all its equivalent wavevectors together. The modes nearest Γ also stand for the longer waves that the mesh misses, so their shares, and those of the lowest frequencies, depend on the mesh.", "Tunnelling between branches is in the conductivity, and is left out of the shares of the heat and of the medians.", "The grains' walls are taken to scatter every phonon. The values by axis within one grain have the bulk crystal's tunnelling.", "An element's sites are numbered in the order in which the structure lists them.", "The heat capacity and the diffusivity too are the vibrations' alone.", "Wavevectors q are in the reciprocal axes of the conventional cell.", "The values leave out spin–orbit coupling.", "The remaining notes are on the crystal's structure and ground state.", "In our tests on oxides, the gap in r²SCAN with a U missed measured ones by 0.5 eV on average, and was about as often too wide as too narrow.", "r²SCAN+U can choose the wrong magnetic order, or give one to a crystal that really has none."], "structure": {"cell": {"a": 5.404, "b": 5.518, "c": 9.386, "beta": 124.93}, "sites": [["Ca", "4e", 0.2376, 0.0485, 0.7493], ["Cr", "2a", 0, 0, 0], ["Sb", "2d", 0.5, 0, 0.5], ["O", "4e", 0.1593, 0.2044, 0.4542], ["O", "4e", 0.2506, 0.7074, 0.4528], ["O", "4e", 0.3403, 0.0266, 0.251]], "relaxed_in": "r²SCAN+U (U = 1 eV on Cr)", "starting_structure": "a calculated one from the Open Quantum Materials Database"}, "values": {"conductivity_W_per_m_K": 4.1, "conductivity_by_axis_W_per_m_K": {"a": 4.0, "b": 3.9, "c": 4.1}, "principal_conductivities_W_per_m_K": [3.9, 3.9, 4.4], "isotopically_pure_conductivity_W_per_m_K": 4.1, "conductivity_in_100_nm_grains_W_per_m_K": 3.3, "conductivity_by_axis_within_one_100_nm_grain_W_per_m_K": {"a": 3.2, "b": 3.2, "c": 3.3}, "frequency_below_which_heat_is_carried_in_100_nm_grains_cm-1": {"50%": 92, "90%": 293}, "percent_of_heat_by_the_lowest_three_branches_in_100_nm_grains": 70, "lattice_thermal_diffusivity_mm2_per_s": 1.2, "isochoric_heat_capacity_MJ_per_m3_K": 3.35, "heat_carriers": {"median_free_path_nm": 21, "median_speed_km_per_s": 3.9, "median_lifetime_ps": 4.5, "percent_of_heat_capacity_that_carries_half_the_heat": 0.5}, "frequency_below_which_heat_is_carried_cm-1": {"50%": 85, "90%": 248}, "percent_of_heat_by_frequency_cm-1": {"0 to 50": 17, "50 to 100": 49, "100 to 150": 16, "150 to 200": 4, "200 to 250": 3, "250 to 300": 3, "300 to 350": 2, "over 350": 5}, "percent_of_heat_by_branch": {"1": 26, "2": 23, "3": 27, "4": 4, "5": 2, "6": 1, "7 to 60": 17}, "modes_that_carry_the_most_heat": [{"branch": 3, "at": "q = (1/9, 0, 0)", "equivalent_wavevectors": 2, "frequency_cm-1": 63, "speed_km_per_s": 7.4, "lifetime_ps": 11, "percent_of_heat": 3.6}, {"branch": 3, "at": "q = (0, 1/7, 1/5)", "equivalent_wavevectors": 4, "frequency_cm-1": 94, "speed_km_per_s": 7.4, "lifetime_ps": 6.1, "percent_of_heat": 3.6}, {"branch": 3, "at": "q = (1/9, 0, −1/5)", "equivalent_wavevectors": 2, "frequency_cm-1": 59, "speed_km_per_s": 7.3, "lifetime_ps": 10, "percent_of_heat": 3.2}, {"branch": 3, "at": "q = (0, 1/7, 0)", "equivalent_wavevectors": 2, "frequency_cm-1": 65, "speed_km_per_s": 7.2, "lifetime_ps": 8.3, "percent_of_heat": 3.1}, {"branch": 3, "at": "q = (0, 0, 1/5)", "equivalent_wavevectors": 2, "frequency_cm-1": 68, "speed_km_per_s": 7.6, "lifetime_ps": 7.5, "percent_of_heat": 2.7}, {"branch": 3, "at": "q = (1/9, 1/7, −1/5)", "equivalent_wavevectors": 4, "frequency_cm-1": 89, "speed_km_per_s": 7.1, "lifetime_ps": 4.6, "percent_of_heat": 2.6}, {"branch": 3, "at": "q = (1/9, 1/7, 0)", "equivalent_wavevectors": 4, "frequency_cm-1": 92, "speed_km_per_s": 7.2, "lifetime_ps": 4.5, "percent_of_heat": 2.5}, {"branch": 1, "at": "q = (1/9, 0, −1/5)", "equivalent_wavevectors": 2, "frequency_cm-1": 34, "speed_km_per_s": 4.3, "lifetime_ps": 19, "percent_of_heat": 2.0}], "heat_capacity_weighted_anharmonic_linewidth_percent_of_frequency": 3.7, "cubic_forces_at_classical_thermal_displacements_percent_of_harmonic": 21, "four_phonon_percent_of_heat_carrying_phonons_scattering": 14, "tunnelling_percent_of_conductivity": 19}, "ground_state": {"method": "r²SCAN+U", "program": "dft", "energy_above_hull_meV_per_atom": 0, "magnetic_order": "ferromagnetic"}, "notes_on_the_results": {"notes": ["The direction of the lowest principal value lies along b.", "The conductivity would be 16% higher without four-phonon scattering, and unchanged in the relaxation-time approximation.", "Our own correction for the longest sound waves, which phono3py's mesh samples poorly, gives 15% of the conductivity.", "Tunnelling isn't calculated again for the mean values without four-phonon scattering, with one isotope of each element and in grains, but is held at 0.76 W/(m K).", "By the fitted force constants, the lowest optical mode at Γ is 121 cm⁻¹, with 44% of its kinetic energy on Sb, 26% on O (14% on O1 and 11% on O2) and 25% on Ca; and the lowest mode of the waves that double the cell, at q = (0, 0, 1/2), is 85 cm⁻¹, moving the atoms mostly along a, with 39% of its kinetic energy on Sb, 27% on O (10% on O2 and 10% on O1), 23% on Ca and 12% on Cr.", "A separate calculation of its harmonic spectrum, by frozen waves, found no imaginary mode at its own wavevectors.", "The remaining notes are on the crystal's structure and ground state.", "The gap depends on the magnetic order: on the k-points of the final runs in r²SCAN+U, an order with opposed spins at +2.5 meV per Cr has a gap about 0.3 eV wider than the given order's."]}, "run_times": {"this_property": ["Drawing of randomly displaced supercells: 3 s on 4 vCPUs (AMD EPYC).", "r²SCAN+U single point, 74 runs (spin-polarised): from 16 s (80 atoms, 4 k-points) to 70 s (100 atoms, 2×2×2 k-mesh) on 16 vCPUs (AMD EPYC), summing to 38 min.", "PBEsol+U single point (20 atoms, 36 k-points, spin-polarised): 13 s on 4 vCPUs (AMD EPYC).", "PBEsol+U single point (20 atoms, 200 k-points, spin-polarised): 13 s on 16 vCPUs (AMD EPYC).", "PBEsol+U relaxation (20 atoms, 36 k-points, spin-polarised, 5 steps): 11 s on 16 vCPUs (AMD EPYC).", "PBEsol+U single point with band energies, 2 runs (20 atoms, 200 k-points, spin-polarised): 19 s (bands at 35 k-points) and 28 s (bands at 97 k-points) on 16 vCPUs (AMD EPYC).", "PBEsol+U DFPT permittivity and Born charges with their ground state (20 atoms, 72 k-points, 288-point k-mesh for the field's response in a reduced basis, spin-polarised): 4.2 min on 16 vCPUs (AMD EPYC).", "phono3py and FourPhonon, phonon Boltzmann transport with three-phonon scattering and randomly sampled four-phonon processes, after a fit of force constants to given forces (20 atoms, 315 three-phonon q-points): 4.1 min on 16 vCPUs (AMD EPYC).", "Together these used 13 vCPU-hours."]}}